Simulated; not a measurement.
{"formula": "CrSnO(BO3)", "space_group": "Pnma", "property": "band gap and magnetic moments under pressure", "method": {"name": "r²SCAN+U (U = 1 eV on Cr), from cells of slightly less and more volume with the shape and atoms relaxed, at 0 K", "program": "dft", "known_error": "In our tests of r²SCAN on nine mostly stiff crystals without moments, the gap's dE/d ln V was on average 1.0 eV from the measured one and its dE/dP 7 meV per GPa, though a soft crystal's error per GPa can be many times that, and those tests say nothing of a magnet's slopes."}, "notes": ["The slopes leave out spin–orbit coupling, which can change them.", "The remaining notes are on the crystal's structure and ground state.", "In our tests on oxides, the gap in r²SCAN with a U missed measured ones by 0.5 eV on average, and was about as often too wide as too narrow.", "r²SCAN+U can choose the wrong magnetic order, or give one to a crystal that really has none."], "caution": "Some of these results are doubtful; see the notes after them.", "values": {"gap_slope_with_pressure_meV_per_GPa": null, "gap_slope_with_log_volume_eV": null, "least_direct_gap_slope_with_log_volume_eV": null, "log_moment_slope_with_log_volume": 0.09, "hydrostatic_bulk_modulus_GPa": 92.9}, "structure": {"cell": {"a": 7.255, "b": 5.869, "c": 7.888}, "sites": [["Cr", "4a", 0, 0, 0], ["Sn", "4c", 0.092, 0.25, 0.3607], ["B", "4c", 0.2792, 0.25, 0.7705], ["O", "4c", 0.1642, 0.25, 0.9091], ["O", "4c", 0.3978, 0.25, 0.3676], ["O", "8d", 0.162, 0.5469, 0.2012]], "relaxed_in": "r²SCAN+U (U = 1 eV on Cr)", "starting_structure": "a guess, made by putting other elements into another crystal's structure, and relaxing or resizing it with learned potentials"}, "ground_state": {"method": "r²SCAN+U", "program": "dft", "energy_above_hull_meV_per_atom": 0, "band_gap_eV": 2.53, "band_gap_with_spin_orbit_eV": 2.52, "magnetic_order": "antiferromagnetic"}, "notes_on_the_results": {"notes": ["With 2% less and more volume (steps of 0.02 in ln V), and the shape and atoms relaxed, in the same magnetic order, the pressure changes by +1.95 and −1.76 GPa, which is a bulk modulus of 92.9 GPa. Each 1% of volume changes a by 0.59%, b by 0.16% and c by 0.26%.", "The r²SCAN+U gap changes by −25 meV when squeezed and by −1 meV when stretched. Those make no single slope. The squeezed side alone gives a dE/d ln V of 1.26 eV and the stretched side −0.07, and neither counts as a result.", "The least direct gap changes by −40 meV when squeezed and by +6 meV when stretched. Those make no single slope. The squeezed side alone gives a dE/d ln V of 1.99 eV and the stretched side 0.30, and neither counts as a result.", "The integral of the spin density's size, which is 0.44 μB per atom, changes by −0.17% when squeezed and by +0.17% when stretched, so d ln m/d ln V is 0.09."]}, "run_times": {"this_property": ["r²SCAN+U relaxation in a fixed cell, 6 runs (28 atoms, 120 k-points, spin-polarised): from 36 s (2 steps) to 80 s (5 steps) on 16 vCPUs (AMD EPYC), summing to 5.8 min.", "r²SCAN+U single point with band energies, 3 runs (28 atoms, 120 k-points, spin-polarised): from 35 s (bands at 59 k-points) to 67 s (bands at 63 k-points) on 16 vCPUs (AMD EPYC), summing to 2.4 min.", "Together these used 2.2 vCPU-hours."]}}